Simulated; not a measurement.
{"formula": "GeP3", "space_group": "R-3m", "property": "shifts of the vibrations at Γ with pressure", "method": {"name": "harmonic modes at Γ, from force constants by displacements in r²SCAN+rVV10, in cells with 2% less and more volume, with the shape and atoms relaxed", "program": "The DFT code, with our own scripts for the modes and their slopes", "known_error": "In our only test on a metal, Sb, the slope was nearly twice the measured one, while in 14 insulators without moments, half of 62 measured slopes, all under 10 cm⁻¹ per GPa, were met within 0.4."}, "notes": ["A Grüneisen parameter is −d ln ν/d ln V, and a slope is that times the frequency over the bulk modulus, both at zero pressure and 0 K.", "In our tests, two codes' Grüneisen parameters differed by up to 0.15 for lines above 170 cm⁻¹, and mostly by up to 0.4 for those from 90 to 150, and none under 90 was compared. For a line near 90 cm⁻¹ that pressure softens fast, they were −5.9 and −4.4.", "In our tests on 20 non-magnetic metals in r²SCAN, 1.5 times the k-points along each axis changed the highest line's Grüneisen parameter by 3% or less in 18, and by 10 and 14% in the other two.", "The k-points can move a metal's low modes far: in our tests a denser mesh raised one by half in one metal, and made a large imaginary one real in another."], "caution": "Some of these results are doubtful; see the notes after them.", "structure": {"cell": {"a": 7.05, "c": 9.935}, "sites": [["Ge", "6c", 0, 0, 0.2361], ["P", "18h", 0.1589, 0.8411, 0.554]], "relaxed_in": "r²SCAN+rVV10", "starting_structure": "a measured one from the Crystallography Open Database"}, "values": {"highest_mode_slope_cm-1_per_GPa": -0.9, "highest_mode_gruneisen_parameter": -0.11, "least_gruneisen_parameter_of_modes_from_50_cm-1": -0.26, "modes": [{"frequency_cm-1": 112, "symmetry": "Eg", "allowed_in": "Raman", "gruneisen_parameter": 0.2, "slope_cm-1_per_GPa": 0.4, "kinetic_energy_and_motion": "Ge 80%, P 20%"}, {"frequency_cm-1": 117, "symmetry": "A1g", "allowed_in": "Raman", "gruneisen_parameter": 0.8, "slope_cm-1_per_GPa": 1.7, "kinetic_energy_and_motion": "Ge 89%"}, {"frequency_cm-1": 157, "symmetry": "A2u", "allowed_in": "infrared", "gruneisen_parameter": 0.9, "slope_cm-1_per_GPa": 2.7, "kinetic_energy_and_motion": "P 52%, Ge 48%"}, {"frequency_cm-1": 159, "symmetry": "A2g", "allowed_in": "neither Raman nor infrared", "gruneisen_parameter": 0.8, "slope_cm-1_per_GPa": 2.6, "kinetic_energy_and_motion": "P 100%"}, {"frequency_cm-1": 164, "symmetry": "Eg", "allowed_in": "Raman", "gruneisen_parameter": 1.3, "slope_cm-1_per_GPa": 4.0, "kinetic_energy_and_motion": "P 99%"}, {"frequency_cm-1": 181, "symmetry": "Eu", "allowed_in": "infrared", "gruneisen_parameter": 0.31, "slope_cm-1_per_GPa": 1.1, "kinetic_energy_and_motion": "P 54%, Ge 46%"}, {"frequency_cm-1": 261, "symmetry": "Eg", "allowed_in": "Raman", "gruneisen_parameter": 1.37, "slope_cm-1_per_GPa": 6.8, "kinetic_energy_and_motion": "P 81%, Ge 19%"}, {"frequency_cm-1": 273, "symmetry": "Eu", "allowed_in": "infrared", "gruneisen_parameter": 1.03, "slope_cm-1_per_GPa": 5.4, "kinetic_energy_and_motion": "P 90%"}, {"frequency_cm-1": 323, "symmetry": "A1g", "allowed_in": "Raman", "gruneisen_parameter": 0.85, "slope_cm-1_per_GPa": 5.2, "kinetic_energy_and_motion": "P 91%"}, {"frequency_cm-1": 349, "symmetry": "A2u", "allowed_in": "infrared", "gruneisen_parameter": 0.35, "slope_cm-1_per_GPa": 2.3, "kinetic_energy_and_motion": "P 92%"}, {"frequency_cm-1": 379, "symmetry": "A1u", "allowed_in": "neither Raman nor infrared", "gruneisen_parameter": -0.19, "slope_cm-1_per_GPa": -1.4, "kinetic_energy_and_motion": "P 100%; stretches P–P"}, {"frequency_cm-1": 404, "symmetry": "Eg", "allowed_in": "Raman", "gruneisen_parameter": -0.26, "slope_cm-1_per_GPa": -2.0, "kinetic_energy_and_motion": "P 100%; stretches P–P"}, {"frequency_cm-1": 413, "symmetry": "Eu", "allowed_in": "infrared", "gruneisen_parameter": -0.15, "slope_cm-1_per_GPa": -1.2, "kinetic_energy_and_motion": "P 100%; stretches P–P"}, {"frequency_cm-1": 419, "symmetry": "A1g", "allowed_in": "Raman", "gruneisen_parameter": -0.11, "slope_cm-1_per_GPa": -0.9, "kinetic_energy_and_motion": "P 99%; stretches P–P"}], "bulk_modulus_GPa": 53, "percent_change_of_axes_for_1_percent_of_volume": {"a": 0.16, "c": 0.68}}, "ground_state": {"method": "r²SCAN+rVV10", "program": "dft", "energy_above_hull_meV_per_atom": 16, "magnetic_order": "none"}, "notes_on_the_results": {"notes": ["If it's really a metal, free electrons largely hide the infrared lines.", "A separate calculation of its harmonic spectrum, by frozen waves, found no imaginary mode at its own wavevectors."]}, "run_times": {"this_property": ["r²SCAN+rVV10 relaxation in a fixed cell, 5 runs (8 atoms, 720 k-points): from 3 s (1 step) to 10 s (6 steps) on 16 vCPUs, summing to 38 s.", "r²SCAN+rVV10 finite-difference Γ-point phonons with their ground state, 3 runs (8 atoms, 720 k-points): 48 s to 2.4 min each on 16 vCPUs, summing to 4.0 min.", "Together these used 75 vCPU-minutes."]}}